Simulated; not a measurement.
{"material": "amorphous InGaZnO₄", "defect": "W in place of In", "method": "These results are calculated by density functional theory, in the hybrid HSE06 unless a key names another functional. The film is modelled by 6 periodic cells, with no surface, which were chosen from 8 for a low energy and a wide gap. First the learned potential PET-MAD-S 1.6 quenched them from the melt at about 60 K/ps, with springs to keep hot anions from pairing. r²SCAN then aged each by keeping whichever of over 100 local disturbances lowered it, and r²SCAN+rVV10 relaxed it to zero stress. Plain r²SCAN then relaxed its atoms once more. Each site is a random In atom of a cell. The film only relaxes about the defect, and isn't melted or annealed with it, so an impurity that was there during growth may be bonded otherwise. Our plane-wave PAW DFT code relaxed each charge at fixed volume and spin, first in r²SCAN (500 eV) from distorted starts and from the neighbouring charges' structures, and then in HSE06 (450 eV) from the best of those, at the k-point (¼, ¼, ¼), with Γ too for the band edges. Spin–orbit coupling and zero-point motion are left out. Charged cells have Kumagai and Oba's correction, and vertical levels that of Gake et al., both in our own code, with the film's dielectric constants from perturbation theory in r²SCAN, at Γ in one to three of its cells.", "known_error": "In our tests, mostly on vacancies, H and main-group guests in oxides and nitrides, a site's thermodynamic level in HSE06 moved by 0.05 eV in VASP at the same structures (root mean square), by 0.2 in a cell four times as large, and by 0.2 with 60% more starts, which moved a mean of six sites by 0.1. Most hardly moved, and a few by 1 eV or more. Those starts moved HSE06's vertical levels by 0.4 eV, and formation energies in both HSE06 and r²SCAN by 0.2, apart from two sites in Si₃N₄. Where we compared them, HSE06's gaps of such cells lay from about 1.5 eV under measured ones (SiO₂ and AlN) to about 1 over (Nb₂O₅), so whether a level near an edge is in a real film's gap isn't settled.", "check_against_measurements": "In HSE06, eleven vertical levels in amorphous oxides were 0.9 eV from measured absorption, photoemission and detrapping energies (root mean square), which misses our bar of 0.6, though an absorption also has the attraction that these leave out. The error in a change was 1.2 eV, against 2.1 for predicting none. HSE06's thermodynamic levels in two silicate glasses failed against redox potentials in melts: under 80% of pairs were in order, and changes were worse than predicting none. A melt compensates each charge and these cells don't, and the errors follow the defect's charge, by about 1 eV for each unit.", "definitions": "A level is the Fermi level at which two relaxed charges are equal in energy, whatever barrier lies between them. A vertical level keeps the atoms of its first charge, and has no attraction between electron and hole. Each method's edges are its own highest filled and lowest empty levels of the same cell with nothing added. They can be tail states, and they and the film's own traps can lie on the miscoordinated atoms that a fast quench leaves. U is the level at which a charge gains an electron less that at which it loses one. It is given only at sites where every carrier is on or beside the defect, and the spin on the W changes in both steps with no bond between anions made or broken, so its mean needn't be the difference of the mean levels. A carrier counts as spread if under about half of it lies in a sphere of 15 atoms' volume. So small a cell can't hold a shallow, hydrogen-like state. A state with no unpaired electron is spin-restricted. Each method has its own state of each charge, which is the lowest that it found, except that one with a spread carrier has to be 0.7 eV lower to count, and one with a carrier trapped elsewhere 0.5 eV. Charges that weren't tried can be lower, as the film itself can trap further carriers. A bond is any contact within 0.45 Å of the covalent radii's sum that no third atom bridges at over 80°. Formation energies have the Fermi level at the method's own valence edge, and exchange atoms with bcc W and tetragonal In. They leave out what the glass itself gained, where undoing the defect shows a gain. If the W held all the change, its formal valence would be the charge plus 3. An atom's spin or share is that in its Voronoi cell.", "charges_tried": ["+3", "+2", "+1", "0", "−1"], "site": "5 of 6", "place_angstrom": [10.65, 8.45, 7.77], "bonds_of_the_In_that_was_there_in_r2scan": "O at 2.06, O at 2.14, O at 2.17, O at 2.18, O at 2.22, O at 2.25 Å", "the_host_cells_atoms_by_number_of_bonds_in_r2scan": {"Ga": {"4": 8, "5": 6, "6": 1}, "In": {"5": 9, "6": 6}, "O": {"3": 26, "4": 33, "5": 1}, "Zn": {"4": 9, "5": 6}}, "structure_before_relaxing_made_from_the_r2scan_host": {"lattice_angstrom": [[10.6, -0.059, 0.395], [-0.066, 11.175, 0.141], [0.393, 0.138, 10.858]], "positions_angstrom": {"Ga1": [1.38, 1.58, 4.5], "Ga2": [7.53, 7.0, 7.79], "Ga3": [9.62, 3.79, 11.62], "Ga4": [6.83, 8.03, 1.94], "Ga5": [9.24, 5.79, 5.77], "Ga6": [1.79, 3.6, 10.09], "Ga7": [7.7, 9.01, 9.91], "Ga8": [8.9, 9.95, 2.84], "Ga9": [10.63, 9.94, 10.48], "Ga10": [6.16, 10.02, 4.34], "Ga11": [10.18, 0.3, 7.82], "Ga12": [4.55, 5.73, 8.02], "Ga13": [0.6, 0.94, 1.08], "Ga14": [3.79, 7.86, 2.95], "Ga15": [2.96, 10.73, 3.1], "In16": [4.74, 8.88, 8.29], "In17": [4.04, 1.18, 6.01], "In18": [5.61, 6.95, 5.17], "In19": [6.97, 5.19, 2.85], "In20": [2.23, 6.42, 6.03], "In21": [8.05, 1.34, 9.71], "In22": [6.56, 4.03, 5.97], "In23": [4.73, 2.64, 8.94], "In24": [10.04, 5.07, 8.82], "In25": [2.7, 0.05, 8.93], "In26": [8.59, 1.82, 3.44], "In27": [0.81, 7.82, 3.64], "In28": [9.82, 7.12, 0.9], "In29": [0.23, 4.5, 3.02], "O30": [0.6, 2.84, 11.37], "O31": [8.21, 6.08, 9.19], "O32": [2.21, 4.14, 2.46], "O33": [0.51, 6.43, 2.05], "O34": [2.48, 11.25, 4.87], "O35": [0.88, 3.6, 8.49], "O36": [1.32, 8.24, 10.39], "O37": [10.33, 5.34, 10.89], "O38": [8.12, 6.76, 2.06], "O39": [5.58, 7.15, 3.04], "O40": [2.74, 2.77, 5.14], "O41": [0.54, 1.57, 6.31], "O42": [2.83, 6.67, 3.99], "O43": [5.39, 4.55, 9.18], "O44": [3.86, 10.44, 7.25], "O45": [8.47, 1.33, 7.61], "O46": [1.84, 1.09, 2.49], "O47": [6.68, 8.7, 5.5], "O48": [3.15, 2.37, 10.46], "O49": [8.86, 3.96, 2.55], "O50": [7.97, 11.05, 4.67], "O51": [1.2, -0.35, -0.07], "O52": [6.78, 8.56, 8.34], "O53": [3.13, 1.77, 7.86], "O54": [9.65, 8.81, 4.06], "O55": [5.58, 0.54, 4.77], "O56": [8.51, 3.34, 10.25], "O57": [6.19, 5.92, 7.02], "O58": [2.16, 9.14, 2.52], "O59": [5.65, 2.38, 6.96], "O60": [4.06, 10.01, 10.06], "O61": [4.07, 7.58, 6.56], "O62": [4.29, 9.35, 4.07], "O63": [10.51, 2.56, 4.36], "O64": [3.48, 7.29, 1.2], "O65": [7.12, 10.67, 10.28], "O66": [7.86, 2.65, 5.19], "O67": [10.95, 5.73, 5.14], "O68": [5.98, 4.92, 0.96], "O69": [9.68, 0.44, 2.34], "O70": [9.35, 9.18, 1.2], "O71": [4.34, 11.2, 1.99], "O72": [1.4, 8.38, 5.66], "O73": [4.21, 7.08, 9.25], "O74": [0.95, 6.62, 7.83], "O75": [9.0, 7.33, 6.73], "O76": [7.11, 1.85, 1.99], "O77": [5.32, 4.84, 4.45], "O78": [6.61, 8.07, 11.09], "O79": [1.01, 10.21, 8.31], "O80": [9.51, 10.02, 7.08], "O81": [9.87, 11.61, 9.85], "O82": [7.02, 9.69, 2.68], "O83": [9.47, 8.56, 9.65], "O84": [2.6, 5.19, 10.42], "O85": [4.55, 2.83, 2.53], "O86": [6.02, 1.85, 10.33], "O87": [9.13, 4.42, 7.02], "O88": [7.72, 5.6, 4.8], "O89": [3.25, 4.88, 7.04], "Zn90": [2.38, 8.95, 0.52], "Zn91": [7.26, 0.97, 6.08], "Zn92": [7.14, 4.77, 10.0], "Zn93": [3.66, 4.05, 3.83], "Zn94": [3.07, 9.4, 5.75], "Zn95": [8.57, 9.28, 5.63], "Zn96": [1.99, 3.18, 6.99], "Zn97": [5.28, 6.62, 10.97], "Zn98": [5.12, -0.26, 0.12], "Zn99": [5.55, 1.21, 2.92], "Zn100": [2.28, 5.76, 1.36], "Zn101": [5.82, 2.95, 1.01], "Zn102": [2.97, 2.49, 1.53], "Zn103": [9.54, 2.65, 6.36], "Zn104": [2.14, 6.77, 9.43], "W105": [10.65, 8.45, 7.77]}}, "gap_in_hse06_ev": 2.5, "gap_in_r2scan_ev": 1.34, "levels": [{"charges": "+3/+2", "above_valence_edge_in_hse06_ev": 1.93, "below_conduction_edge_in_hse06_ev": 0.58, "above_valence_edge_in_r2scan_ev": 1.28}, {"charges": "+2/+1", "above_valence_edge_in_hse06_ev": 2.75, "below_conduction_edge_in_hse06_ev": -0.25, "notes_on_hse06": ["Here it lies above the conduction edge, so charge +1 is at best metastable."]}, {"charges": "+1/0", "above_valence_edge_in_hse06_ev": null, "below_conduction_edge_in_hse06_ev": null, "notes_on_hse06": ["Here there is no value, as a carrier is spread over the cell at charge 0."]}, {"charges": "0/−1", "above_valence_edge_in_hse06_ev": null, "below_conduction_edge_in_hse06_ev": null, "notes_on_hse06": ["Here there is no value, as a carrier is spread over the cell at charge 0 and −1."]}], "vertical_levels": [{"from_charge": "+2", "to_charge": "+3", "above_valence_edge_in_hse06_ev": 0.86, "below_conduction_edge_in_hse06_ev": 1.64}, {"from_charge": "+1", "to_charge": "+2", "above_valence_edge_in_hse06_ev": 1.64, "below_conduction_edge_in_hse06_ev": 0.86}], "u_by_charge_in_hse06_ev": {"+2": 0.83}, "states_in_hse06": [{"charge": "+3", "unpaired_electrons": 0, "lowest_of_the_charges_tried_at_fermi_levels": "below 1.93 eV", "formation_energy_in_r2scan_ev": -4.37, "correction_included_in_hse06_ev": 1.47, "bonds_of_the_added_W": "O at 1.79, O at 1.87, O at 1.92, O at 1.92, O at 1.95, O at 2.17 Å", "unpaired_electrons_tried_in_either_method": [0], "starts": {"HSE06": 1, "r²SCAN": 6}, "largest_force_ev_per_angstrom": 0.023, "relaxed_positions_of_atoms_that_moved_over_0.15_angstrom": {"Ga8": [8.88, 9.89, 2.66], "Ga11": [10.0, 0.41, 7.65], "In28": [9.78, 6.98, 1.04], "O36": [1.19, 8.25, 10.5], "O42": [2.71, 6.84, 4.01], "O65": [7.23, 10.67, 10.4], "O70": [9.08, 9.05, 0.97], "O72": [1.19, 8.38, 5.81], "O74": [0.79, 6.81, 7.85], "O75": [9.1, 7.43, 6.81], "O79": [1.25, 9.66, 8.23], "O80": [9.81, 9.93, 6.93], "O81": [9.96, 11.38, 9.62], "O83": [9.49, 8.61, 9.26], "Zn91": [7.14, 1.06, 6.05], "Zn95": [8.6, 9.3, 5.48], "Zn103": [9.54, 2.74, 6.23]}}, {"charge": "+2", "unpaired_electrons": 1, "carriers": "on or beside the defect", "lowest_of_the_charges_tried_at_fermi_levels": "above 1.93 eV", "formation_energy_in_r2scan_ev": -3.09, "correction_included_in_hse06_ev": 0.7, "bonds_of_the_added_W": "O at 1.88, O at 1.91, O at 1.94, O at 1.98, O at 2.05, O at 2.13 Å", "atoms_with_most_spin": [{"atom": "W105", "spin": 0.74}], "unpaired_electrons_tried_in_either_method": [1], "starts": {"HSE06": 2, "r²SCAN": 6}, "largest_force_ev_per_angstrom": 0.012, "relaxed_positions_of_atoms_that_moved_over_0.15_angstrom": {"Ga8": [8.9, 9.91, 2.66], "Ga11": [10.02, 0.39, 7.68], "In28": [9.81, 7.02, 1.04], "O36": [1.23, 8.22, 10.52], "O70": [9.15, 9.09, 1.0], "O74": [0.79, 6.8, 7.84], "O79": [1.16, 9.76, 8.31], "O80": [9.79, 9.92, 6.94], "O81": [9.93, 11.46, 9.66], "O83": [9.48, 8.65, 9.35], "Zn91": [7.14, 1.06, 6.05], "Zn95": [8.6, 9.32, 5.48]}}, {"charge": "+1", "unpaired_electrons": 2, "carriers": "on or beside the defect", "correction_included_in_hse06_ev": 0.21, "bonds_of_the_added_W": "O at 1.90, O at 2.00, O at 2.06, O at 2.07, O at 2.11, O at 2.13 Å", "atoms_with_most_spin": [{"atom": "W105", "spin": 1.5}], "other_minima": [{"uncorrected_energy_over_this_in_hse06_ev": -0.05, "unpaired_electrons": 2, "carriers": "some away from the defect"}, {"uncorrected_energy_over_this_in_hse06_ev": 0.4, "unpaired_electrons": 0, "carriers": "some spread over the cell"}], "unpaired_electrons_tried_in_either_method": [0, 2], "starts": {"HSE06": 4, "r²SCAN": 11}, "largest_force_ev_per_angstrom": 0.025, "relaxed_positions_of_atoms_that_moved_over_0.15_angstrom": {"Ga8": [8.9, 9.91, 2.67], "O70": [9.18, 9.1, 1.01], "O80": [9.74, 10.01, 6.91], "O83": [9.46, 8.66, 9.35]}}, {"charge": "0", "unpaired_electrons": 1, "carriers": "some spread over the cell", "bonds_of_the_added_W": "O at 1.89, O at 1.91, O at 1.93, O at 1.99, O at 2.04, O at 2.13 Å", "atoms_with_most_spin": [{"atom": "W105", "spin": 0.74}], "other_minima": [{"uncorrected_energy_over_this_in_hse06_ev": 0.06, "unpaired_electrons": 3}, {"uncorrected_energy_over_this_in_hse06_ev": 0.06, "unpaired_electrons": 1}], "unpaired_electrons_tried_in_either_method": [1, 3], "starts": {"HSE06": 4, "r²SCAN": 12}, "largest_force_ev_per_angstrom": 0.021, "relaxed_positions_of_atoms_that_moved_over_0.15_angstrom": {"Ga8": [8.91, 9.91, 2.67], "Ga11": [10.03, 0.39, 7.7], "In28": [9.81, 7.02, 1.05], "O36": [1.24, 8.21, 10.52], "O42": [2.75, 6.79, 3.98], "O70": [9.16, 9.09, 1.02], "O74": [0.78, 6.8, 7.86], "O79": [1.16, 9.76, 8.31], "O80": [9.78, 9.93, 6.96], "O81": [9.94, 11.46, 9.68], "O83": [9.48, 8.65, 9.37], "Zn91": [7.13, 1.06, 6.07]}}, {"charge": "−1", "unpaired_electrons": 2, "carriers": "some spread over the cell", "bonds_of_the_added_W": "O at 1.90, O at 2.00, O at 2.05, O at 2.07, O at 2.10, O at 2.13 Å", "atoms_with_most_spin": [{"atom": "W105", "spin": 1.5}], "other_minima": [{"uncorrected_energy_over_this_in_hse06_ev": 0.73, "unpaired_electrons": 4}, {"uncorrected_energy_over_this_in_hse06_ev": 0.77, "unpaired_electrons": 4}], "unpaired_electrons_tried_in_either_method": [0, 2, 4], "starts": {"HSE06": 4, "r²SCAN": 13}, "largest_force_ev_per_angstrom": 0.019, "relaxed_positions_of_atoms_that_moved_over_0.15_angstrom": {"Ga8": [8.9, 9.91, 2.67], "O70": [9.18, 9.1, 1.01], "O80": [9.74, 10.01, 6.92], "O83": [9.47, 8.66, 9.36]}}]}